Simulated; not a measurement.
{"formula": "TlSb", "space_group": "C2/m", "property": "band gap", "method": {"name": "HSE06, without phonons or spin–orbit coupling, but for the values that name the coupling", "program": "dft", "known_error": "In our tests HSE06 closed several narrow gaps, of up to 0.3 eV, and an optical one of 0.75 eV. A zero can also be false where the real crystal has a lower symmetry."}, "structure": {"cell": {"a": 12.651, "b": 4.065, "c": 5.167, "beta": 108.51}, "sites": [["Tl", "4i", 0.0994, 0, 0.315], ["Sb", "4i", 0.3304, 0, 0.1339]], "relaxed_in": "r²SCAN+rVV10", "starting_structure": "a calculated one from the Alexandria database"}, "values": {"band_gap_eV": 0.0, "band_gap_with_spin_orbit_eV": 0.0}, "ground_state": {"method": "r²SCAN+rVV10", "program": "dft", "energy_above_hull_meV_per_atom": 31, "band_gap_eV": 0.0, "band_gap_with_spin_orbit_eV": 0.0, "magnetic_order": "none"}, "notes_on_the_results": {"notes": ["When HSE06 is made self-consistent with spin–orbit coupling, there is still no gap."]}, "run_times": {"this_property": ["HSE06 single point with band energies (4 atoms, 128 k-points, bands at 3 k-points): 49 s on 16 vCPUs (AMD EPYC).", "r²SCAN+SOC single point with band energies (4 atoms, 243 k-points, with a search for the band edges over many further k-points): 15 s on 16 vCPUs (Intel Xeon).", "HSE06+SOC single point with band energies (4 atoms, 128 k-points, bands at 2 k-points): 2.9 min on 16 vCPUs (Intel Xeon).", "r²SCAN single point (4 atoms, 72 k-points): 7 s on 4 vCPUs (Intel Xeon).", "r²SCAN single point (4 atoms, 1,944 k-points): 6 s on 16 vCPUs (AMD EPYC).", "r²SCAN single point with band energies (4 atoms, 384 k-points, bands at 524 k-points): 14 s on 16 vCPUs (Intel Xeon).", "Together these used 69 vCPU-minutes."]}}